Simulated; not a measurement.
{"formula": "RhPt4Cu3", "space_group": "I4/mmm", "property": "Bader charges", "method": {"name": "r²SCAN, with Bader's analysis of the density", "program": "our DFT code", "known_error": "In our tests on over 100 crystals, our DFT code's and VASP's mean charges of an element differed by 0.01 e in the median, and by about 0.3 e at most, in perchlorates, where our DFT code's match a calculation with all the electrons."}, "notes": ["Sites are numbered by element in the order of the structure's list, and are given only where an element's atoms differ by 0.05 e or more.", "A Bader charge is not an oxidation state: in a salt it's usually smaller, and in an alloy it also counts how the atoms share the space.", "Our own script averages the atoms' charges, and gives any maximum of the density on a bond between two like atoms of a non-metal or metalloid to those atoms.", "Electrons between the atoms, as in an electride, count as an atom's unless the density has a maximum there.", "The values leave out spin–orbit coupling."], "structure": {"cell": {"a": 3.838, "c": 14.938}, "sites": [["Rh", "2a", 0, 0, 0], ["Pt", "8g", 0, 0.5, 0.1265], ["Cu", "2b", 0, 0, 0.5], ["Cu", "4e", 0, 0, 0.25]], "relaxed_in": "r²SCAN", "starting_structure": "a calculated one from the Alexandria database"}, "values": {"mean_charges_e": {"Rh": 0.17, "Pt": -0.34, "Cu": 0.4}, "charges_of_unlike_sites_e": {"Cu1": 0.44, "Cu2": 0.38}, "mean_basin_volumes_Å3": {"Rh": 13.7, "Pt": 16.5, "Cu": 10.1}}, "ground_state": {"method": "r²SCAN", "program": "our DFT code", "energy_above_hull_meV_per_atom": 20, "magnetic_order": "none"}, "run_times": {"this_property": ["Our DFT code, r²SCAN single point with Bader charges (8 atoms, 800 k-points): 26 s on 4 vCPUs (AMD EPYC)."]}}